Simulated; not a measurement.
{"formula": "Ti3Rh2IrGa3", "space_group": "P-62m", "property": "optical response and colour of a metal", "method": {"name": "r²SCAN", "program": "dft", "known_error": "In our tests on 21 metals, its reflectance near 633 nm missed the measured one by 4 percentage points in the median, but by 19 to 28 in copper, TiN and AuAl₂, and in an earlier test by 38 in VN."}, "notes": ["The spectrum is that of independent particles, without local fields or spin–orbit coupling. The free electrons' damping isn't calculated, but taken as 0.1 eV. The transitions between bands are smeared by 0.1 eV, and their lifetimes, which would smooth peaks and dips, are left out.", "A reflectance is a flat surface's at normal incidence, and the colour is that of its mirror reflection in daylight. They and ε are means over polarisations. The film is free-standing and has that mean ε, and the sunlight is AM1.5G. The sphere is far smaller than the wavelength, and a value for a range is a mean over photon energy. The dip is the lowest clear local minimum from 390 to 750 nm, and its place is only rough.", "These are the figures of the magnetic order that is given, and can change much with that order. The plasma energy and colour can be far off if the moments are false.", "The lowest plasmon is taken as the first energy at which ε₁ rises through zero with an ε₂ under 2, or under 5 if that zero is sharp. The strongest peak of energy loss can lie far higher. Over 8 eV ε₁ often grazes zero, so the plasmon can be many eV wide, and another zero could have counted. Its energy hasn't been tested against measurement.", "The remaining notes are on the crystal's structure and ground state.", "r²SCAN can give a metal moments that are too large, or that the real one lacks, and can choose the wrong order."], "caution": "The crystal's structure or ground state is in some doubt; see the notes after the results.", "structure": {"cell": {"a": 7.313, "c": 2.901}, "sites": [["Ti", "3f", 0.2996, 0, 0], ["Rh", "2c", "1/3", "2/3", 0], ["Ir", "1b", 0, 0, 0.5], ["Ga", "3g", 0.6328, 0, 0.5]], "relaxed_in": "r²SCAN", "starting_structure": "a calculated one from the Alexandria database"}, "values": {"unscreened_plasma_energy_of_free_electrons_eV": 2.68, "least_unscreened_plasma_energy_over_polarisations_eV": 1.85, "polarisation_of_plasmon_and_onset": "along c", "lowest_plasmon_eV": 13.78, "interband_onset_eV": null, "reflectance_percent": {"450 nm": 47, "550 nm": 53, "633 nm": 50, "650 nm": 50}, "permittivity_at_633_nm": {"ε1": 15, "ε2": 22}, "dip_in_reflectance": {"wavelength_nm": 480, "reflectance_percent": 47}, "interband_ε2": {"0.5 eV": 29, "0.75 eV": 23, "1 eV": 22, "1.25 eV": 18, "1.5 eV": 21, "2 eV": 23, "3 eV": 20, "5 eV": 12}, "colour_CIELAB": {"L*": 77, "a*": -1, "b*": 4, "C*": 4}, "sunlight_absorbed_by_an_opaque_piece_percent": 49, "daylight_through_a_10_nm_film_percent": 19, "width_of_hyperbolic_range_eV": 0.0, "absorption_of_a_small_sphere_in_water_um2_per_um3": {"400 to 700 nm": 9.2, "700 to 1350 nm": 3.7}, "mean_interband_ε2_from_800_to_2500_nm": 22}, "ground_state": {"method": "r²SCAN", "program": "dft", "energy_above_hull_meV_per_atom": 109, "magnetic_order": "ferrimagnetic", "kind_of_order_is_decided_in_this_method": false}, "notes_on_the_results": {"notes": ["The free electrons' plasma energy is 2.68 eV (1.9 across c and 3.8 along c). The plasmon is given for light polarised along c, where the crystal conducts best. That polarisation's ε₁ first rises through zero at 0.78 eV, but with an ε₂ of 19 that is too damped to count as a plasmon. The lowest zero that is sharp, or has little loss, is the plasmon at 13.78 eV.", "Up to 8 eV, the mean ε₂ of the transitions between bands has a local peak of 25 at 2.2 eV. For light polarised along c, the ε₂ of the transitions between bands is already over 1 at 0.3 eV, the lowest energy that is looked at, so no onset is given. A clear window, in which it stays under 1 just above the plasmon, is looked for only where the plasmon lies under 5 eV.", "At 633 nm, depending on the polarisation, it reflects 51% across c and 49% along c, a contrast of 2 points.", "The absorption of a small sphere of it in water has no strong, clear peak between 0.5 and 5 eV, but rises to 45 μm² per μm³ by 5 eV. The sphere's plasmon needs ε₁ near −3.5 and a small ε₂.", "From 0.3 eV, the lowest energy that is looked at, to 0.77 eV, ε₁ is negative for one polarisation and positive for another, and that is the widest of several such stretches. But to count as hyperbolic it has to be larger in size than ε₂ in both, and no such range is 0.05 eV wide. Within that stretch it comes nearest at 0.56 eV, where ε is 16 + 33i across c and −15 + 28i along c.", "The remaining notes are on the crystal's structure and ground state.", "The magnetic order is undecided, since the lowest states are too close to rank with confidence."]}, "run_times": {"this_property": ["r²SCAN single point with independent-particle optics (9 atoms, 960 k-points, 137 bands, k·p interpolation between the k-points, spin-polarised): 4.1 min on 16 vCPUs (Intel Xeon)."]}}